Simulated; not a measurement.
{"property": "binding energies and charge levels of a defect pair", "host": "bixbyite In₂O₃", "formula": "In2O3", "space_group": "Ia-3", "defect": "Hf on a site of In next to an interstitial H", "symbol": "Hf_In–H_i", "method": "The defects' values and the gaps are calculated by DFT, and not measured. The main ones are the hybrid HSE06's, with PBE0's and r²SCAN's beside them where those were obtained. The program is the DFT code, a plane-wave PAW code, at 420 eV, with one mean-value k-point in each supercell. In every functional the cell is held at r²SCAN's lattice, and the host's sites and the distances between them are r²SCAN's. At each charge r²SCAN relaxed many starts in the small cell (sites, bonds made or broken, spins and random moves), and the best of those in the main cell. HSE06 then relaxed the best few at the charges that might be stable, with further starts where a carrier might settle on one atom. PBE0, whose gap is wider, relaxed HSE06's lowest states again. Charged cells have Kumagai and Oba's correction (Phys. Rev. B 89, 195205), by our own code, with the static permittivity. Band edges are the perfect crystal's in the same functional, a hybrid's from a coarse mesh plus r²SCAN's change to a fine one, and they aren't shifted to the measured gap. As a check of the size, r²SCAN's lowest structures were relaxed again in the large cell. There is no spin–orbit coupling, dispersion term or vibrational energy. Each run's spin is collinear and fixed. Open shells with no net spin were tried only on dangling bonds in a covalent crystal, or where some moments had turned over by themselves. Holes on separate anions were mostly tried only with parallel spins, so their net spin is undecided.", "known_error": "Against 60 measured levels of pairs, most of them in Si and none a deep one in an oxide, this method's HSE06 missed by 0.09 eV on average and by at most 0.42, so close levels or spins may be in the wrong order, and 14 of the 60 came out metastable or at or beyond a band's edge. Against 18 measured binding energies HSE06 missed by 0.21 eV on average and by at most 0.74, nearly always binding too strongly. Other functionals' values weren't checked against measurements. Levels in wide-gap oxides and nitrides are probably less sure, since they move with the share of exact exchange. The large cell moved about 95% of r²SCAN's levels and bindings by 0.09 eV or less, though it tends to move a layered host's further. Searching 61 defects again, with three times the random moves, found a lower state in HSE06 for 5 of them, by 0.2 to 0.5 eV, and at 7 of 183 stable charges.", "definitions": "The two parts are nearest neighbours of their kinds of site, and an interstitial lies beside its partner or on an atom beside it. A binding energy is the separate parts' energy less the pair's, so it's positive where they attract. At a fixed charge the parts share it in the cheapest way that their counted states allow, which may leave a hole (h⁺) or an electron (e⁻) to the crystal. At a given Fermi level each has its own stable charge, and electrons come and go at that level. A neutral defect is the lowest of its neutral state and its charged ones with their carriers given to the crystal, at the band's edge or self-trapped. Each charge has the lowest sites, shape and spin that were found for it, so a level may join states on unlike sites. Levels are thermodynamic. Stable charges, structures and unlabelled values are HSE06's. A level at or just beyond an edge is of a localised state, and may lie inside the real gap, above all where HSE06's is too narrow. Another functional's values are for the same charges, from its own valence band, and may lie outside its own gap. They're left out where no such state was obtained in it, or its lowest isn't counted. A state isn't counted if a carrier has over 30% of its weight spread on the far half of the atoms, so shallow, hydrogen-like levels are missing, and such a donor or acceptor shows as charged across the gap. Nor is one in which the host breaks down at an extreme charge, by joining its anions with more holes than the parts bring or by further atoms leaving their sites, though most that have a milder charge's shape do count, as do most pairs with v_O at +2. Such states weren't searched in full. A state's energy is its cell's less the perfect cell's, with its electrons exchanged at the valence band's top and no reservoir for its atoms. Its nearest atoms are in Å from its middle. An atom's moment is the spin in its share of the cell, which can be a neighbour's dangling bond's. A small v is a vacancy.", "band_gap_eV": {"HSE06": 2.6, "PBE0": 3.3, "r2SCAN": 1.66}, "binding_energies": {"at_fixed_charge": [{"reaction": "Hf_In(+1) + H_i(+1) → Hf_In–H_i(+2)", "binding_eV": {"HSE06": -0.33, "PBE0": -0.33, "r2SCAN": -0.33, "r2SCAN_in_the_large_cell": -0.33}}], "by_fermi_level_in_HSE06": [{"fermi_level": "the host's own trapped hole's", "reaction": "Hf_In(+1) + H_i(+1) → Hf_In–H_i(+2)", "binding_eV": {"HSE06": -0.33}}, {"fermi_level": "mid-gap", "reaction": "Hf_In(+1) + H_i(+1) → Hf_In–H_i(+2)", "binding_eV": {"HSE06": -0.33}}, {"fermi_level": "the conduction band's bottom", "reaction": "Hf_In(+1) + H_i(+1) → Hf_In–H_i(+2)", "binding_eV": {"HSE06": -0.33}}], "between_neutral_defects_in_HSE06": {"binding_eV": {"HSE06": -0.33}, "with_their_carriers_in_the_crystal": ["Hf_In–H_i(+2)", "Hf_In(+1)", "H_i(+1)"]}}, "stable_charges_in_HSE06": [2], "charge_transition_levels": [], "parts_alone": {"Hf_In": {"stable_charges_in_HSE06": [1], "charge_transition_levels": []}, "H_i": {"stable_charges_in_HSE06": [1], "charge_transition_levels": []}}, "states": [{"method": "HSE06", "charge": 2, "stable_for_fermi_levels_eV": [0.0, 2.6], "net_spin_μB": 0, "structure": "One Hf lies on a 6-fold site of In, with 6 O at 2.05 to 2.19 Å. One H lies between the sites, with 1 O at 0.98 Å. Those two atoms are 3.04 Å apart.", "energy_eV": {"HSE06": -10146.341}, "of_which_Kumagai_Oba_correction_eV": 0.736, "nearest_atoms": ["Hf 0.09 -1.51 0.09", "H -0.09 1.51 -0.09", "O -0.78 1.84 -0.70", "O 1.15 2.01 1.01", "O 1.16 -3.00 -0.83", "O -0.98 -3.00 1.01", "O 1.58 -0.78 1.36", "O -1.40 -0.80 -1.20", "O -1.08 -0.30 1.48", "O 1.26 -0.30 -1.31", "In 0.13 3.74 0.12", "In -2.52 0.64 0.10", "In -0.21 0.64 -2.54", "In 2.66 0.71 0.08", "In 0.42 0.71 2.66"], "next_state_found": {"method": "HSE06", "higher_by_eV": {"HSE06": 0.12}, "net_spin_μB": 0, "structure": "One H lies between the sites, with 1 O at 0.98 Å. One Hf lies on a 6-fold site of In, with 6 O at 2.08 to 2.13 Å. Those two atoms are 2.90 Å apart."}}], "search": {"charges_tried": [0, 1, 2], "r2SCAN_relaxations_in_the_small_cell": 223, "r2SCAN_relaxations_in_the_main_cell": 15, "HSE06_relaxations": 6}, "host_crystal": {"lattice": "relaxed in r²SCAN", "primitive_cell_Å": ["5.0785 5.0785 5.0785", "5.0785 -5.0785 -5.0785", "-5.0785 5.0785 -5.0785"], "atoms_Å": ["In 0.0000 0.0000 0.0000", "In 0.0000 5.0785 0.0000", "In 0.0000 0.0000 -5.0785", "In 5.0785 0.0000 0.0000", "In -2.1945 5.0785 -2.5393", "In 7.2731 0.0000 -2.5393", "In 2.1945 0.0000 -2.5393", "In 2.8840 5.0785 -2.5393", "In 2.5393 2.8840 0.0000", "In 2.5393 2.1945 -5.0785", "In 7.6178 2.1945 0.0000", "In -2.5393 2.8840 -5.0785", "In 0.0000 2.5393 -7.2731", "In 5.0785 2.5393 2.1945", "In 5.0785 2.5393 -2.8840", "In 0.0000 2.5393 -2.1945", "O 0.9685 1.4232 -3.7361", "O 4.1100 3.6553 -1.3424", "O -0.9685 3.6553 -3.7361", "O 6.0471 1.4232 -1.3424", "O 0.9685 8.7339 -1.3424", "O 4.1100 -3.6553 -3.7361", "O -0.9685 6.5017 -1.3424", "O 6.0471 -1.4232 -3.7361", "O 1.3424 6.0471 -3.6553", "O 3.7361 -0.9685 -1.4232", "O 1.3424 4.1100 -1.4232", "O 3.7361 0.9685 -3.6553", "O 3.7361 6.0471 3.6553", "O 1.3424 -0.9685 -8.7339", "O 3.7361 4.1100 1.4232", "O 1.3424 0.9685 -6.5017", "O 1.4232 6.4210 0.9685", "O 3.6553 -1.3424 -6.0471", "O 3.6553 6.4210 -0.9685", "O 1.4232 -1.3424 -4.1100", "O 3.6553 3.7361 -4.1100", "O 1.4232 1.3424 -0.9685", "O 1.4232 3.7361 -6.0471", "O 3.6553 1.3424 0.9685"], "static_permittivity_in_r2SCAN_xx_yy_zz": [10.5, 10.5, 10.5], "supercells": {"small": {"atoms": 80, "nearest_image_Å": 10.2}, "main": {"atoms": 160, "nearest_image_Å": 14.4, "matrix": [[-1, 1, 0], [-1, -1, -2], [-1, -2, -1]], "k_point": [-0.02, 0.52, -0.25]}, "large": {"atoms": 320, "nearest_image_Å": 17.6}}}, "notes_on_the_results": {"notes_with_values_in_HSE06_unless_they_name_another_method": ["In HSE06 the host traps a hole by itself, 0.11 eV from the band's edge, so a further one that a defect holds no more than 0.05 eV deeper isn't counted."]}, "run_times": ["search of many r²SCAN relaxations, four at a time, in the small cell, 7 runs (80 to 81 atoms): 310 to 1,621 s each on 16 vCPUs (AMD EPYC).", "r²SCAN relaxation, in the main cell, 16 runs: 63 to 253 s each on 8 vCPUs (AMD EPYC).", "HSE06 band edges, in the primitive cell (40 atoms): 15 s on 32 vCPUs (AMD EPYC).", "r²SCAN band edges, in the primitive cell, 2 runs (40 atoms): 7 to 12 s each on 32 vCPUs (AMD EPYC).", "HSE06 relaxation, in the main cell, 7 runs: 6 to 8 s each on one H100.", "r²SCAN relaxation, in the large cell: 54 s on 32 vCPUs (AMD EPYC).", "r²SCAN relaxation, in the large cell: 7 s on one H100.", "PBE0 relaxation, in the main cell, 2 runs: 7 s each on one H100.", "PBE0 band edges, in the primitive cell (40 atoms): 12 s on 32 vCPUs (AMD EPYC)."]}